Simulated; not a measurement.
{"fragment": "CHOH", "formula": "CH2O", "covered_by": "(Cp)*, 2 in the cell, or 1.3 a nm²", "abbreviations": {"Cp": "cyclopentadienyl, C5H5"}, "face": "Ru(0001)", "about": "Part of a network of reactions for the thermal atomic layer deposition of Ru on itself. The slab was cut from the crystal at rev-vdW-DF2's lattice (a = 2.711, c = 4.276 Å), and is 6.4 Å thick, with its lowest 50% of atoms held. In rev-vdW-DF2's tests of this slab with Cl, CO and an adatom, a finer k-mesh than the energies' moved an energy of adsorption by up to 0.01 eV (0.5%), a wider cell (where the site was the same) by 0.01 eV (0.6%), and more held layers by 0.07 eV (3.3%), where the percentages are of those energies' mean size.", "method": "Plane-wave PAW DFT in our DFT code. rev-vdW-DF2 made the structures and vibrations, from starts that learned potentials proposed, and r²SCAN+rVV10, optB88-vdW and RPBE are single points on those structures. optB88-vdW is close kin to rev-vdW-DF2, so their agreement shows little. RPBE has no dispersion, so it binds large fragments too weakly, to the slab and to each other. A star marks what is adsorbed. Energies are electronic, with no zero-point energy unless they say so. PET-MAD ran with D3 dispersion. The slab is Ru100, with its lowest 50 atoms held, in a cell of 1.59 nm² by 22.5 Å, with a dipole correction. Its k-mesh is 2×2 shifted for structures and 3×3 shifted for energies, which are extrapolated from a Gaussian smearing of 0.2 eV. Each energy had a search for lower electronic states. rev-vdW-DF2's also tested for a magnet, and the other methods have spin only where it found one. In a bond or a structure the slab's atoms are marked (s) and the layer's (l), and z is from the slab's highest atom under the layer alone. Atoms count as bonded within 1.22 times the sum of their covalent radii plus 0.1 Å, and hollows of different stacking aren't told apart. Wavenumbers are with the slab held still, so by the reduced mass the stretch of a bond to one of its atoms is too low, by up to about half where that atom is much the lighter. The layer is held still too, so the stretch of a heavy atom's bond to one of its light atoms can be several times too low. The layer's copies are spectators, and whatever the equation names is added to them. Every structure has that same count, which stay whole on the slab but are arranged anew, and its energy is taken against the layer alone, as its own search arranged it, which needn't be the lowest way. What is added can squeeze the spectators into the rest of a small cell, which can cost more than on a wide face at this coverage. Only a metal atom that is added, bare or in a complex, may bond to spectators, and not if one of its ligands is their like. Any other bond to one counts as another species, and so as another step. Whether such a layer would form, or last at a process's temperature, isn't tested here.", "the_layer_alone_in_rev-vdW-DF2": {"copies_by_their_bonds": {"C to 1 Ru (×5)": 2}}, "known_errors": ["Against 9 binding energies of H, O and small molecules on Ru, Rh and Ir, derived from measurements, the mean absolute error was 0.33 eV (29% of the mean size) in rev-vdW-DF2, 0.49 (43%) in r²SCAN+rVV10, 0.33 (29%) in optB88-vdW and 0.29 (25%) in RPBE. In rev-vdW-DF2, all of them were too strong. RPBE's error is mostly that of NH₃ and two alkanes, which it binds too weakly or not at all. In rev-vdW-DF2, 7 differences between them of over 0.2 eV (0.61 on average) were 25% off, and 100% had the right sign. So rev-vdW-DF2 missed our pass mark (0.2 eV and 25%, with differences under 50% off and 85% right in sign). Trends between faces are barely tested. No measured case had a halogen, a precursor or a large ligand, or was on Mo or a compound.", "That check is of clean faces. Among spectators only two values were checked, water's binding among O on Ru and CO's barrier to burning among O on Rh (with 0.44 of a layer, against the measured 0.5), and the mean absolute error was 0.18 eV (20% of the mean size) in rev-vdW-DF2, 0.33 (37%) in r²SCAN+rVV10, 0.18 (21%) in optB88-vdW and 0.27 (30%) in RPBE. These are too few for a pass.", "A lower arrangement may exist. A fragment that is no step's reactant has seldom had such a start.", "Of 161 random states and tops on covered faces, a search twice as long from another seed found one lower by over 0.1 eV for 29 (18%), by 1.12 eV at most, and only a higher one for 25. It found one for 1 of the 2 that had none.", "In 14 random cases with no spin in the narrower cells, VASP's r²SCAN+rVV10 gave the saddles' heights over their two ends within 0.008 eV of this program's on average (1.0% of their mean size), and 0.04 eV at worst."], "search": "The learned potential PET-MAD relaxed 73 starts, and then 32 changes to the lowest. Some were set aside, as it broke up (4 starts). Another learned potential relaxed the lowest again. DFT relaxed 4 of the proposed structures.", "reaction": "CH4(g) + H2O(g) → CHOH* + 2 H2(g)", "its_energy_eV": {"covered": {"rev-vdW-DF2": 1.16, "r²SCAN+rVV10": 1.21, "optB88-vdW": 1.17, "RPBE": 2.07, "range": "0.91 eV, 65% of their mean size (0.05 eV without RPBE)", "signs": "agree"}, "clean": {"rev-vdW-DF2": 1.15, "r²SCAN+rVV10": 1.19, "optB88-vdW": 1.17, "RPBE": 1.98}}, "rise_from_the_clean_face_eV": {"rev-vdW-DF2": 0.01, "r²SCAN+rVV10": 0.02, "optB88-vdW": 0.01, "RPBE": 0.09, "range": "0.08 eV, of values near zero (0.01 eV without RPBE)", "signs": "too near zero to tell"}, "in_rev-vdW-DF2": {"bonded": "C to 2 Ru; O to 1 Ru", "bonded_on_the_clean_face": "C to 2 Ru; O to 1 Ru", "bonds_to_the_slab_Å": {"C1–Ru(s)": [2.07, 2.07], "O3–Ru(s)": [2.23]}, "own_bonds_Å": {"C1–H2": 1.1, "C1–O3": 1.49, "O3–H4": 0.98}, "bader_charge_e": -0.45, "bader_charges_e": {"C1": -0.02, "H2": 0.04, "O3": -1.01, "H4": 0.55}, "work_function_eV": {"the_layer_alone": 4.33, "with_it": 4.19}, "wavenumbers_cm-1": "185 211 319 381 517 546 630 732 1082 1193 2925 3487", "to_the_nearest_spectators_Å": ["O3–H(l) 2.24", "H4–H(l) 3.14"], "structure_Å": "C1 0.00 0.00 1.53; H2 0.58 0.33 2.41; O3 -1.23 -0.69 2.03; H4 -1.85 -0.01 2.36; Ru(s) 0.92 -1.03 -0.01; Ru(s) -0.42 1.29 -0.03; Ru(s) -1.84 -1.07 -0.08; H(l) -1.24 -2.88 2.51; H(l) -1.39 3.09 2.57"}, "notes": ["Some of the clean face's values are from a cell of another width."], "doubts": ["Some of these results are doubtful; see the notes after them."], "notes_on_the_results": {"doubts": ["In rev-vdW-DF2 1 of 4 starts of CHOH* didn't stay as they were. The lowest of those became COH* + H*, 0.82 eV below the given state, which may be short-lived.", "In rev-vdW-DF2 1 of 4 starts of CHOH* on the clean face didn't stay as they were. The lowest of those became COH* + H*, 0.90 eV below the given state, which may be short-lived."]}, "run_times": ["a search for a fragment's layers with the learned potential PET-MAD (180 atoms): 3,117 s on 16 vCPUs (AMD EPYC).", "anneals by molecular dynamics, and relaxations with a learned potential, and not DFT (120 atoms): 111 s on one shared H100.", "relaxations with a learned potential, and not DFT, 2 runs (120 to 124 atoms): 2 s each on one shared H100.", "rev-vdW-DF2 relaxation of a slab in our DFT code, 8 runs (120 to 124 atoms): 376 to 2,449 s each on 16 vCPUs (AMD EPYC, Intel Xeon).", "rev-vdW-DF2 single point on a slab in our DFT code, with a search for lower electronic states, 5 runs (120 to 124 atoms): 217 to 1,171 s each on 16 vCPUs (AMD EPYC).", "a search for a fragment's poses with the learned potential PET-MAD (104 atoms): 357 s on 16 vCPUs (Intel Xeon).", "a search for a fragment's poses among spectators with the learned potential PET-MAD (124 atoms): 426 s on 16 vCPUs (AMD EPYC).", "r²SCAN+rVV10 single point on a slab in our DFT code, with a search for lower electronic states, 2 runs (120 to 124 atoms): 528 to 756 s each on 16 vCPUs (Intel Xeon).", "optB88-vdW single point on a slab in our DFT code, with a search for lower electronic states, 2 runs (120 to 124 atoms): 108 to 198 s each on 16 vCPUs (AMD EPYC, Intel Xeon).", "RPBE single point on a slab in our DFT code, with a search for lower electronic states, 2 runs (120 to 124 atoms): 87 to 324 s each on 16 vCPUs (AMD EPYC, Intel Xeon).", "rev-vdW-DF2 force constants of an adsorbate by finite differences in our DFT code (124 atoms): 1,456 s on 16 vCPUs (Intel Xeon)."]}